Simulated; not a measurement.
{"formula": "Tl6SI4", "space_group": "P4/mnc", "property": "an insulator's optical gap, which is its quasiparticle gap less the exciton's binding", "method": {"name": "G₀W₀ with the Wannier–Mott model, starting from the crystal as relaxed in r²SCAN+rVV10", "program": "dft", "as_run": ["Optical gap by G₀W₀, with the Wannier–Mott model in place of the Bethe–Salpeter equation, in the DFT code, from r²SCAN's states on its structure from r²SCAN+rVV10. Spin–orbit coupling, phonons and the ions' screening are left out."], "by_quantity": ["optical gap: G₀W₀ and the Wannier–Mott model, for the lowest exciton, which may be dark or indirect; with the binding by the Wannier–Mott model"], "in_general": "The lowest singlet exciton's binding energy is taken off G₀W₀'s gap from r²SCAN, which copper can make 1 eV too low. Spin–orbit coupling, phonons and the ions' screening are left out. The result missed 45 measured optical gaps above 3 eV by 0.4 eV on average, against HSE06's 0.8. It was 0.3 eV too high in d⁰ and f⁰ oxides under 5 eV, probably partly because our basis is incomplete, and averaged 0.3 too low above 5 eV. The DFT code calculates the quasiparticle levels and solves the equation. Our own scripts extrapolate both in k-points and basis, subtract the binding from the gap, and use the Wannier–Mott formula for an exciton that is too wide.", "caveats": ["No parameter was fitted to measurement, but r²SCAN is G₀W₀'s usual start here because it came nearest to measured gaps in tests, which may have included this crystal."]}, "notes": ["Optical gap by G₀W₀, with the Wannier–Mott model in place of the Bethe–Salpeter equation, in the DFT code, from r²SCAN's states on its structure from r²SCAN+rVV10. Spin–orbit coupling, phonons and the ions' screening are left out."], "structure": {"cell": {"a": 9.123, "c": 9.635}, "sites": [["Tl", "4e", 0, 0, 0.2999], ["Tl", "8h", 0.1086, 0.3106, 0], ["S", "2a", 0, 0, 0], ["I", "8g", 0.1623, 0.6623, 0.25]], "relaxed_in": "r²SCAN+rVV10", "starting_structure": "a measured one from the Crystallography Open Database"}, "values": {"optical_gap_by_G₀W₀_and_the_Wannier–Mott_model_in_eV": "2.56 (with the binding by the Wannier–Mott model)", "energy_of_the_lowest_direct_exciton_by_G₀W₀_and_the_Wannier–Mott_model_in_eV": 2.56, "excess_of_the_least_direct_gap_over_the_band_gap_by_G₀W₀_before_the_exciton_in_eV": 0, "binding_energy_of_the_exciton_that_the_optical_gap_counts_in_eV": "0.05 (by the Wannier–Mott model)", "band_gap_by_G₀W₀_before_the_exciton_in_eV": 2.61, "is_found_to_have_a_dark_or_weak_lowest_exciton_with_no_bright_line_within_0.4_eV_(counted_as_no_if_its_brightness_isn't_calculated)": false}, "notes_on_the_results": {"notes": ["Band gap by G₀W₀: 2.61 eV, direct, at Γ.", "The bands' curvature at r²SCAN's least direct gap suggests an exciton with a radius of 23 Å, too wide for the equation's k-meshes, so the equation wasn't tried. The Wannier–Mott model stands in, with r²SCAN's masses and an electronic permittivity of 6.68 by perturbation theory. It gives a binding energy of 0.05 eV. The exciton's brightness isn't calculated.", "Optical gap: 2.56 eV, with a numerical error of about 0.07 eV.", "Spin–orbit coupling narrows r²SCAN's gap by 0.24 eV, which isn't included."], "on_the_method": {"caveats": ["The bands' curvature at r²SCAN's least direct gap suggests an exciton with a radius of 23 Å, too wide for the equation's k-meshes, so the equation wasn't tried. The Wannier–Mott model stands in, with r²SCAN's masses and an electronic permittivity of 6.68 by perturbation theory. It gives a binding energy of 0.05 eV."], "uncertainty_of_the_calculation": {"optical gap": "0.07 eV"}}}, "run_times": {"this_calculation": ["G₀W₀@r²SCAN quasiparticle energies with their ground state, 3 runs (22 atoms): from 51 s (8 k-points, 1,973 bands, 100 eV screening cutoff) to 75 s (1 k-point, 4,059 bands, 165 eV screening cutoff) on 16 vCPUs, summing to 3.1 min.", "G₀W₀@r²SCAN quasiparticle energies with their ground state, 2 runs (22 atoms, 1 k-point): 27 s (1,973 bands, 100 eV screening cutoff) and 49 s (2,159 bands, 105 eV screening cutoff) on 4 vCPUs (AMD EPYC).", "G₀W₀@r²SCAN quasiparticle energies with their ground state (22 atoms, 1 k-point, 7,833 bands, 260 eV screening cutoff): 3.9 min on 60 vCPUs (AMD EPYC).", "r²SCAN+rVV10 single point with band energies (22 atoms, 3×3×3 k-mesh, bands at 1 k-point): 10 s on 4 vCPUs (AMD EPYC).", "r²SCAN single point, 2 runs (22 atoms): 11 s (3×3×3 k-mesh) and 16 s (54 k-points) on 4 vCPUs (AMD EPYC).", "r²SCAN single point with band energies, 2 runs (22 atoms): 17 s (54 k-points, bands at 53 k-points) and 24 s (3×3×3 k-mesh, bands at 52 k-points) on 16 vCPUs.", "r²SCAN single point with band energies (22 atoms, 3×3×3 k-mesh, bands at 5 k-points): 11 s on 4 vCPUs (AMD EPYC).", "r²SCAN DFPT permittivity and Born charges with their ground state (22 atoms, 36 k-points, 8×8×8 k-mesh for the field's response in a reduced basis): 14 min on 16 vCPUs (Intel Xeon).", "r²SCAN+SOC single point with band energies (22 atoms, 3×3×3 k-mesh, with a search for the band edges over many further k-points): 33 s on 16 vCPUs (Intel Xeon).", "Together these used 9.0 vCPU-hours."]}}